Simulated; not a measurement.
{"formula": "PbZrO4", "space_group": "I4_1/a", "property": "Seebeck coefficient against doping and temperature", "of": {"carriers": "holes"}, "method": {"name": "Boltzmann equation at a constant relaxation time, on r²SCAN's bands with spin–orbit coupling", "program": "The DFT code and BoltzTraP2 26.3.1", "known_error": "In our only tests with gaps over 1 eV in r²SCAN, on three oxides and TiCoSb, whose gaps reach 2.2 eV, it fell short of all 14 measured coefficients, typically by a third."}, "notes": ["BoltzTraP2 interpolated the bands from 105 k-points that symmetry leaves distinct, and misses further points near the edges by about 2 meV.", "Each mass is that of one parabolic band with as many holes and the same conductivity or Seebeck coefficient.", "The values without an axis are for grains of all orientations side by side.", "While one sign of carrier conducts, the coefficient depends on how the relaxation time changes with energy, and not on its length. The second set of values has scattering in proportion to the density of states, which in doped crystals missed measurements by more, nearly always falling short, and sometimes had the wrong sign.", "Doping only moves the Fermi level in the static crystal's bands, which is crude at 10²¹ per cm³. Phonon drag and polarons are left out, and whether the crystal can be so doped or so heated isn't calculated.", "The remaining notes are on the crystal's structure and ground state.", "The gap in r²SCAN is typically 20 to 30% too narrow, by our tests."], "caution": "Some of these results are doubtful; see the notes after them.", "structure": {"origin_choice": 2, "cell": {"a": 5.209, "c": 10.763}, "sites": [["Pb", "4a", 0, 0.25, 0.125], ["Zr", "4b", 0, 0.25, 0.625], ["O", "16f", 0.2166, 0.0267, 0.7816]], "relaxed_in": "r²SCAN", "starting_structure": "a calculated one from the Open Quantum Materials Database"}, "values": {"net_doping_per_cm3": [1e+18, 1e+19, 1e+20, 1e+21], "seebeck_coefficient_microvolt_per_K": {"300 K": [676, 478, 282, 119], "600 K": [812, 614, 418, 239], "900 K": [889, 691, 493, 302]}, "seebeck_coefficient_with_scattering_by_density_of_states_microvolt_per_K": {"300 K": [624, 426, 230, 50], "600 K": [713, 515, 318, 131], "900 K": [789, 590, 393, 204]}, "seebeck_coefficient_by_axis_microvolt_per_K": {"a": {"300 K": [676, 478, 283, 114], "600 K": [796, 598, 402, 220], "900 K": [879, 681, 484, 294]}, "c": {"300 K": [674, 476, 281, 130], "600 K": [844, 646, 451, 275], "900 K": [906, 708, 510, 316]}}, "conductivity_over_relaxation_time_1e18_per_ohm_m_s": {"300 K": [0.007, 0.07, 0.7, 6.2], "600 K": [0.0054, 0.054, 0.53, 4.9], "900 K": [0.0043, 0.043, 0.43, 4.2]}, "conductivity_over_relaxation_time_by_axis_1e18_per_ohm_m_s": {"a": {"300 K": [0.0075, 0.075, 0.75, 6.8], "600 K": [0.0054, 0.054, 0.54, 4.8], "900 K": [0.0041, 0.041, 0.41, 3.8]}, "c": {"300 K": [0.0061, 0.061, 0.6, 5.1], "600 K": [0.0053, 0.053, 0.53, 5.1], "900 K": [0.0048, 0.048, 0.48, 4.8]}}, "fermi_level_below_the_valence_band_top_eV": {"300 K": [-0.14, -0.08, -0.02, 0.07], "600 K": [-0.35, -0.23, -0.11, 0.02], "900 K": [-0.59, -0.42, -0.24, -0.05]}, "conductivity_mass_in_electron_masses": {"300 K": [4.0, 4.0, 4.0, 4.5], "600 K": [5.2, 5.2, 5.3, 5.7], "900 K": [6.5, 6.5, 6.5, 6.8]}, "seebeck_mass_in_electron_masses": {"300 K": [4.1, 4.1, 4.1, 4.4], "600 K": [5.9, 5.9, 6.0, 6.7], "900 K": [7.1, 7.1, 7.2, 7.4]}, "highest_power_factor_over_relaxation_time_1e10_W_per_m_K2_s": {"300 K": 8.7, "600 K": 28, "900 K": 38}, "doping_at_that_power_factor_per_cm3": {"300 K": 1e+21, "600 K": 1e+21, "900 K": 1e+21}, "seebeck_coefficient_at_that_power_factor_microvolt_per_K": {"300 K": 119, "600 K": 239, "900 K": 302}, "gap_of_these_bands_eV": 2.07}, "ground_state": {"method": "r²SCAN", "program": "dft", "energy_above_hull_meV_per_atom": 47, "magnetic_order": "none"}, "notes_on_the_results": {"notes": ["The bands have a gap of 2.07 eV, against a gap of 2.05 eV without spin–orbit coupling.", "Within 0.3 eV of their top, the valence bands have maxima at Γ (one valley), at a point near k = (0.27, 0.01, 0) (one valley, 0.18 eV lower), at the zone-boundary point k = (0, 0, 1) (one valley, shared by 2 bands, 0.18 eV lower), at a point near k = (0.3, 0.3, 1) (4 valleys, 0.21 eV lower) and further off at other points. Here k is in the reciprocal axes of the conventional cell. Valleys with a barrier of under 15 meV between them count as one.", "The highest power factor is sought among the dopings of 10¹⁷ to 10²¹ per cm³ that give the coefficient the carriers' own sign, and leave the Fermi level within 0.5 eV of the gap. At 300, 600 and 900 K it is still rising at one of those limits."]}, "run_times": {"this_property": ["r²SCAN+SOC single point with band energies, 3 runs (12 atoms, 75 k-points): from 9 s (bands at 39 k-points) to 13 s (bands at 62 k-points) on 16 vCPUs (AMD EPYC), summing to 31 s.", "BoltzTraP2, band interpolation and Boltzmann transport (12 atoms, 11 bands, 105 irreducible k-points): 6 s on 4 vCPUs (Intel Xeon).", "BoltzTraP2, band interpolation and search for valleys (12 atoms, 11 bands, 105 irreducible k-points): 3 s on 4 vCPUs (Intel Xeon).", "Together these used 8.9 vCPU-minutes."]}}